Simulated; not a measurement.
{"formula": "Ga2S3", "space_group": "Cc", "property": "relaxed structure and ground state", "method": {"name": "B3LYP", "program": "dft", "in_general": "The crystal is relaxed with density functional theory in a plane-wave PAW code, using B3LYP, a hybrid functional that was fitted to molecules, with a fifth of exact exchange, with spin. DFT starts from a learned potential's guess (PET-MAD or PET-OMat) where that lies near the starting structure, and from the starting structure too where the guess goes far. A few collinear magnetic orders are tried wherever a moment survives, and the relaxation keeps the starting symmetry unless such an order lowers it. All this is at 0 K, for perfectly ordered crystals, without zero-point energy, spin–orbit coupling, a Hubbard U or long-range dispersion forces. Here r²SCAN relaxes each crystal first and searches its magnetic orders. B3LYP then relaxes it again on a coarser k-mesh, and its energy is corrected to the usual mesh by the change that r²SCAN shows between the two. In HSE06, where we tested it, that leaves an error of about 2 meV per atom in an insulator, and up to 20 in a metal. Where both functionals give a crystal no moments and a gap of over 0.15 eV, and r²SCAN shows that the coarser mesh displaces its structure, that is corrected in the same way."}, "structure": {"cell": {"a": 11.586, "b": 6.623, "c": 7.197, "beta": 121.26}, "sites": [["Ga", "4a", 0, 0.064, 0], ["Ga", "4a", 0.1594, 0.4017, 0.4897], ["S", "4a", 0.0369, 0.4067, 0.1081], ["S", "4a", 0.1967, 0.0953, 0.6362], ["S", "4a", 0.3642, 0.424, 0.1196]], "relaxed_in": "B3LYP", "starting_structure": "a measured one from the Crystallography Open Database", "before_relaxation": {"space_group": "Cc", "cell": {"a": 11.107, "b": 6.395, "c": 7.021, "beta": 121.17}, "sites": [["Ga", "4a", 0, 0.0679, 0], ["Ga", "4a", 0.1581, 0.4023, 0.4905], ["S", "4a", 0.0262, 0.416, 0.1072], ["S", "4a", 0.2053, 0.0861, 0.6318], ["S", "4a", 0.3625, 0.4075, 0.1157]]}}, "values": {"volume_Å3_per_atom": 23.6, "density_g_per_cm3": 3.32, "formation_energy_eV_per_atom": -0.803, "band_gap_eV": 2.95, "least_direct_gap_eV": 2.95, "magnetic_order": "none"}, "measured": ["Measured at 294 K: a = 11.107 Å, b = 6.395 Å, c = 7.021 Å and β = 121.17° (Zeitschrift für Kristallographie - New Crystal Structures 216, 327, 2001; COD 8101056). The relaxed volume is 10.6% larger. In the measured cell, the relaxed fractional coordinates put every atom within 0.14 Å of its measured place."], "notes_on_the_results": {"notes": ["Relaxed Ga₂S₃: space group Cc, 10 atoms in the primitive cell, 23.60 Å³ per atom, 3.32 g/cm³", "Neighbours: Ga1 has 4 S at 2.22 to 2.37 Å [GaS₄ tetrahedron, angles 104 to 116°]. Ga2 has 4 S (1 at 2.22, 2 at 2.35 and 1 at 2.37 Å) [GaS₄ tetrahedron, angles 105 to 115°]. S1 has 3 Ga (1 at 2.35 and 2 at 2.37 Å). S2 has 2 Ga at 2.22 Å (109° apart). S3 has 3 Ga (1 at 2.34 and 2 at 2.35 Å). The shortest Ga–Ga distance is 3.62 Å.", "Formation energy: −0.803 eV per atom, from α-Ga (space group Cmce) and orthorhombic S₈ (space group Fddd).", "Magnetism: no moments.", "r²SCAN had relaxed the crystal to 21.97 Å³ per atom.", "Band gap (B3LYP): 2.95 eV, direct, at Γ. The valence bands are as high at a point near k = (0, 0.2, 0), to within 0.01 eV. On this structure r²SCAN's gap is 2.08 eV, and direct. Here k is in the reciprocal axes of the conventional cell."]}, "run_times": {"this_calculation": ["r²SCAN single point, 4 runs (10 atoms): from 12 s (48 k-points, spin-polarised) to 40 s (180 k-points) on 4 vCPUs, summing to 83 s.", "r²SCAN relaxation (10 atoms, 48 k-points, 5 steps): 12 s on 4 vCPUs (AMD EPYC).", "B3LYP relaxation (10 atoms, 3×3×3 k-mesh, 6 steps): 27 s on 16 vCPUs (AMD EPYC).", "r²SCAN single point with band energies (10 atoms, 48 k-points, bands at 90 k-points): 7 s on 16 vCPUs (AMD EPYC).", "r²SCAN single point with band energies (10 atoms, 48 k-points, bands at 15 k-points): 19 s on 4 vCPUs (Intel Xeon).", "B3LYP single point with band energies (10 atoms, 48 k-points, bands at 1 k-point): 20 s on 16 vCPUs (AMD EPYC).", "Together these used 22 vCPU-minutes."]}}